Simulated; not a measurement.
{"formula": "VCr2Ir5", "space_group": "Immm", "property": "plasma frequency and Fermi velocity", "method": {"name": "r²SCAN", "program": "The DFT code and BoltzTraP2 26.3.1", "known_error": "In our tests on 28 metals, its plasma frequencies missed the measured ones by 13% in the median and were mostly too high, most of all in the magnets Fe and FeSn, at 1.7 and 2.6 times the measured."}, "notes": ["BoltzTraP2 interpolated the bands from 729 irreducible k-points. The sums over the Fermi surface are at 300 K, without spin–orbit coupling. The plasma frequency is Drude's, unscreened. All electrons are taken to have one mean free path λ, which isn't calculated. Correlations that make electrons heavier are left out.", "These are the figures of the magnetic order that is given, and can change much with that order.", "The remaining notes are on the crystal's structure and ground state.", "r²SCAN puts the magnetic metals Cr, Fe and Co too low in energy beside many of their compounds, so one that has been made can seem unstable, most of all where that element is among its competing phases.", "r²SCAN can give a metal moments that are too large, or that the real one lacks, and can choose the wrong order."], "values": {"plasma_frequency_eV": 5.46, "rms_fermi_velocity_1e5_m_per_s": 4.87, "resistivity_times_mean_free_path_1e-16_ohm_m2": 9.07, "lowest_plasma_frequency_eV": 5.2, "highest_plasma_frequency_eV": 5.84, "resistivity_times_mean_free_path_along_best_axis_1e-16_ohm_m2": 8.08, "resistivity_times_mean_free_path_along_worst_axis_1e-16_ohm_m2": 9.93, "spin_polarisation_of_current_percent": -17}, "structure": {"cell": {"a": 5.41, "b": 5.426, "c": 7.484}, "sites": [["V", "2a", 0, 0, 0], ["Cr", "2c", 0.5, 0.5, 0], ["Cr", "2d", 0.5, 0, 0.5], ["Ir", "2b", 0, 0.5, 0.5], ["Ir", "8k", 0.25, 0.25, 0.25]], "relaxed_in": "r²SCAN", "starting_structure": "a calculated one from the Alexandria database"}, "ground_state": {"method": "r²SCAN", "program": "dft", "energy_above_hull_meV_per_atom": 32, "magnetic_order": "ferrimagnetic"}, "notes_on_the_results": {"notes": ["The plasma frequency is 5.84 eV along b, 5.33 along c and 5.20 along a, with a root mean square of 5.46.", "The resistivity times λ is 8.08 × 10⁻¹⁶ Ω m² along b, 9.40 along c and 9.93 along a, with a harmonic mean of 9.07.", "The mean plasma frequency is 3.52 eV for the majority spin and 4.18 eV for the minority spin, which add in squares. In these sums the two spins have 0.26 and 0.40 states per eV and atom, with root-mean-square velocities of 5.00 and 4.78 × 10⁵ m/s. With one relaxation time, the current's spin polarisation is 17%, in favour of the minority spin."]}, "run_times": {"this_property": ["r²SCAN single point with band energies, 6 runs (8 atoms, 9×9×9 k-mesh, spin-polarised): from 37 s (bands at 280 k-points) to 63 s (bands at 320 k-points) on 16 vCPUs (Intel Xeon), summing to 4.3 min.", "BoltzTraP2, band interpolation and Boltzmann transport, 3 runs (8 atoms): from 24 s (26 bands, 125 irreducible k-points) to 39 s (27 bands, 729 irreducible k-points) on 4 vCPUs (AMD EPYC), summing to 1.7 min.", "Together these used 75 vCPU-minutes."]}}